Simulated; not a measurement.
{"formula": "Sr2AlGe", "space_group": "Amm2", "property": "electric field gradients and quadrupole couplings", "method": {"name": "r²SCAN", "program": "dft", "known_error": "In our tests on 74 crystals, 83 quadrupole couplings of various elements lay typically 10% from the measured ones, and within 25% four times in five, though small ones can be far off."}, "notes": ["The gradients are for atoms at rest. Vzz is the tensor's principal value of largest size. A coupling is the size of eQVzz/h, for the isotope's tabulated quadrupole moment Q (Stone, IAEA, INDC(NDS)-0833, 2021). A site's number counts its element's sites in the structure's order."], "caution": "Some of these results are doubtful; see the notes after them.", "values": {"sites": {"Sr1": {"Vzz_1e21_V_per_m2": -0.12, "asymmetry": 0.88, "isotope": "87Sr", "quadrupole_coupling_size_MHz": 0.866, "highest_NQR_line_MHz": 0.135}, "Sr2": {"Vzz_1e21_V_per_m2": -2.68, "asymmetry": 0.84, "isotope": "87Sr", "quadrupole_coupling_size_MHz": 19.7, "highest_NQR_line_MHz": 3.1}, "Al": {"Vzz_1e21_V_per_m2": -0.92, "asymmetry": 0.22, "Vzz_axis": "along c", "isotope": "27Al", "quadrupole_coupling_size_MHz": 3.25, "highest_NQR_line_MHz": 0.966}, "Ge": {"Vzz_1e21_V_per_m2": -2.15, "asymmetry": 0.87, "isotope": "73Ge", "quadrupole_coupling_size_MHz": 10.2, "highest_NQR_line_MHz": 1.59}}}, "structure": {"cell": {"a": 4.305, "b": 4.797, "c": 11.97}, "sites": [["Sr", "2a", 0, 0, 0], ["Sr", "2b", 0.5, 0, 0.282], ["Al", "2a", 0, 0, 0.6979], ["Ge", "2b", 0.5, 0, 0.5722]], "relaxed_in": "r²SCAN", "starting_structure": "a guess, made by putting other elements into a known structure and scaling its cell"}, "ground_state": {"method": "r²SCAN", "program": "dft", "energy_above_hull_meV_per_atom": 32, "magnetic_order": "none"}, "notes_on_the_results": {"notes": ["By Löwdin's projections, Al's p orbital along the axis of Vzz holds 0.84 electrons, and the two across it 0.73 each on average. These counts move charge from anions to cations, so they compare only between sites with like neighbours, and to about 0.03 electron. In our tests an imbalance of under 0.2 electron followed the gradient poorly.", "At Sr1, Sr2 and Ge, a coarser mesh of k-points may change the gradient by up to a quarter, or by 0.04 × 10²¹ V/m² where it is small.", "Where the asymmetry is near 1, Vzz's sign and axis say little."]}, "run_times": {"this_property": ["r²SCAN single point with electric field gradients, 2 runs (4 atoms): 30 s (8,064 k-points) and 33 s (3,234 k-points) on 16 vCPUs.", "r²SCAN single point (4 atoms, 1,760 k-points): 56 s on 4 vCPUs (Intel Xeon).", "Together these used 21 vCPU-minutes."]}}